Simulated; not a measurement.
{"formula": "Cu2ZnSnS4", "space_group": "P-42m", "property": "elastic stiffness", "method": {"name": "r²SCAN, from the stresses under strains of about 1% with the atoms relaxed, at 0 K", "program": "dft", "known_error": "In our tests of r²SCAN on semiconductors and insulators without moments, the bulk modulus was typically 6% from the measured one (167 crystals), and the shear modulus 4%, mostly too high (57). The strained cells have tetrahedra with Blöchl's correction."}, "notes": ["The constants are the independent ones, in Voigt's notation, with x along a and y in the plane of a and b.", "The first three moduli are a polycrystal's, as Hill's means of Reuss's and Voigt's bounds, and they give the sound speeds and the Debye temperature. The hydrostatic bulk modulus is a single crystal's, in the limit of zero pressure. The minimum conductivity is Cahill's estimate of what vibrations alone would carry in the same solid fully disordered, at high temperature, and isn't the crystal's.", "An elastically stable crystal can still have unstable vibrations.", "The values leave out spin–orbit coupling.", "The remaining notes are on the crystal's structure and ground state.", "r²SCAN puts Cu's and Ag's filled d levels too high, so such a compound's gap is typically 0.6 to 1.1 eV too narrow, and can close."], "structure": {"cell": {"a": 5.405, "c": 5.426}, "sites": [["Cu", "2e", 0.5, 0, 0], ["Zn", "1b", 0.5, 0.5, 0.5], ["Sn", "1c", 0, 0, 0.5], ["S", "4n", 0.2578, 0.2578, 0.2345]], "relaxed_in": "r²SCAN", "starting_structure": "a calculated one from the Open Quantum Materials Database"}, "values": {"bulk_modulus_GPa": 77.7, "shear_modulus_GPa": 31.8, "young_modulus_GPa": 84.0, "poisson_ratio": 0.32, "elastically_stable": true, "elastic_constants_GPa": {"C11": 103, "C12": 66.3, "C13": 64.2, "C33": 104, "C44": 43.9, "C66": 46.6}, "density_g_per_cm3": 4.6, "hydrostatic_bulk_modulus_GPa": 77.7, "bulk_modulus_bounds_GPa": [77.7, 77.7], "shear_modulus_bounds_GPa": [29.1, 34.6], "universal_anisotropy_index": 0.93, "bulk_over_shear_modulus": 2.44, "young_moduli_along_x_y_z_GPa": [52.2, 52.2, 54.9], "linear_compressibilities_along_x_y_z_per_TPa": [4.23, 4.23, 4.41], "longitudinal_sound_speed_km_per_s": 5.11, "transverse_sound_speed_km_per_s": 2.63, "mean_sound_speed_km_per_s": 2.94, "debye_temperature_K": 324, "minimum_lattice_thermal_conductivity_W_per_m_K": 0.79}, "measured": ["Measured on Cu2ZnSnS4 (I-4): Debye temperature 294 K (polycrystal, calorimetric, relaxation calorimetry).", "Measured on Cu2ZnSnS4 (I-4): Debye temperature 302 K (single crystal, calorimetric, heat capacity below 7 K).", "Measured on Cu2ZnSnS4 (ordered kesterite, I-4): bulk modulus 74 GPa (300 K, high-pressure powder XRD).", "Measured on Cu2ZnSnS4 (kesterite, I-4): density 4.56 g/cm³.", "Measured on Cu2ZnSnS4 (tetragonal, I-4): density 4.6 g/cm³."], "ground_state": {"method": "r²SCAN", "program": "dft", "energy_above_hull_meV_per_atom": 6, "magnetic_order": "none"}, "run_times": {"this_property": ["r²SCAN relaxation in a fixed cell for the elastic constants, 4 runs (8 atoms, 13×13×13 k-mesh, 5 steps): 28 to 59 s each on 16 vCPUs (AMD EPYC), summing to 3.1 min."]}}